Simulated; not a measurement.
{"formula": "Ce3Pd3Bi4", "space_group": "I-43d", "property": "sound speeds, the Debye temperature, and rough estimates of the thermal conductivity", "method": {"name": "Christoffel's equation for sound, starting from the crystal as relaxed in SCAN", "program": "VASP 6.6.1", "run_in": "SCAN", "by_quantity": ["Debye temperature, longitudinal speed of sound, transverse speed of sound: SCAN, from the elastic constants"], "in_general": "The elastic constants, from strained cells in the ground state's own method, give the speeds and the Debye temperature. Cahill's model gives the conductivity of a glass, and Slack's formula a rough one for the crystal, with no scattering calculated and the anharmonicity guessed from Poisson's ratio. In our test on 51 measured crystals, with r²SCAN's elastic constants, Slack's was typically off by a factor of 2.6, either way. The ground state's own program gives the stresses. Our own scripts fit the elastic constants to them, and apply the published formulas."}, "structure": {"cell": {"a": 9.952}, "sites": [["Ce", "12a", 0.375, 0, 0.25], ["Pd", "12b", 0.875, 0, 0.25], ["Bi", "16c", 0.0845, 0.0845, 0.0845]], "relaxed_in": "SCAN", "starting_structure": "a calculated one from the Materials Project"}, "values": {"longitudinal_sound_speed_of_a_polycrystal_in_km/s": 3.59, "shear_sound_speed_of_a_polycrystal_in_km/s": 1.9, "Debye_mean_of_the_sound_speeds_in_km/s": 2.12, "highest_sound_speed_in_any_direction_in_km/s": 3.6, "lowest_sound_speed_in_any_direction_in_km/s": 1.89, "acoustic_impedance_of_a_polycrystal_in_MRayl": 38.2, "Debye_temperature_from_the_elastic_constants_in_K": 217, "least_lattice_thermal_conductivity_at_300_K_by_Cahill's_model_in_W/(m_K)": 0.47, "lattice_thermal_conductivity_at_300_K_by_Slack's_formula_in_W/(m_K)": 2.0}, "notes_on_the_results": {"notes": ["Sound, from the elastic constants by VASP's SCAN: in a polycrystal 3.59 km/s lengthwise and 1.90 in shear, from a bulk modulus of 86.3 GPa, a shear modulus of 38.2 GPa and a density of 10.62 g/cm³. Its acoustic impedance is 38.2 MRayl.", "The three waves' speeds in km/s are 3.59, 1.90 and 1.90 along a. Over all directions they range from 1.89 to 3.60.", "Debye temperature: 217 K, from a mean speed of 2.12 km/s, which is over the single crystal's directions and weights the slowest waves most.", "Cahill's model gives 0.47 W/(m K) at 300 K for the conductivity that its lattice would have as a glass, which is roughly the least that it could have.", "Slack's formula gives 2 W/(m K) at 300 K, for 20 atoms in the primitive cell and a Grüneisen parameter of 1.82, which is only guessed from Poisson's ratio, 0.31. No scattering of phonons was calculated."]}, "run_times": {"this_calculation": ["The learned potential PET-OMat, finite-difference Hessian to precondition DFT's relaxation, 2 runs (20 atoms): 10 s each on 4 vCPUs (AMD EPYC).", "VASP, SCAN relaxation in a fixed cell for the elastic constants, 2 runs (20 atoms, 7×7×7 k-mesh): 2.3 h (3 steps) and 6.3 h (5 steps) on 32 vCPUs (AMD EPYC).", "Together these used 276 vCPU-hours."]}}